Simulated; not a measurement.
{"formula": "TeSe", "space_group": "P1", "property": "surface energy and band edges", "of": {"face": "(0 1 1)", "terminations": ["half a plane of Te, with Te at 0.21 Å and Se at 1.41 Å beneath it as cut", "half a plane of Te, with Se at 0.32 Å beneath it as cut"]}, "method": {"name": "r²SCAN+rVV10 on a slab, with HSE06 for the band edges that are marked so", "program": "dft", "known_error": "We haven't tested such a face's values against measurement."}, "notes": ["Layers, chains or molecules can stay where the learned potential left them, with forces under the limit, so the outer atoms' moves are unsure.", "The cut leaves half of one plane on each side, and a face that ends in a whole plane can have very different values.", "The cut breaks 2.0 Te–Se (2.60 to 2.61 Å) bonds per nm², for the two new faces together.", "The slab's two sides differ, so its energy and stress are their means, and any pair of numbers is in the order of the terminations.", "The slab is bare and stoichiometric. A learned potential (PET-OMat) chose its cut and starting positions, from which r²SCAN+rVV10 relaxed it, with its middle held. A reconstruction may have been missed.", "The remaining notes are on the crystal's structure and ground state.", "Without spin–orbit coupling, a narrow gap in r²SCAN+rVV10 of a compound of Sb, Te, Hg or Tl can be too wide as well as too narrow.", "With spin–orbit coupling a gap in r²SCAN+rVV10 is usually too narrow, so it needn't be nearer the real one than the gap without."], "structure": {"cell": {"a": 4.314, "b": 4.361, "c": 10.986, "alpha": 89.07, "beta": 89.46, "gamma": 61.12}, "sites": [["Te", "1a", 0, 0, 0], ["Te", "1a", 0.0043, 0.9924, 0.5149], ["Te", "1a", 0.7362, 0.7229, 0.336], ["Se", "1a", 0.5047, 0.2229, 0.1666], ["Se", "1a", 0.504, 0.23, 0.6816], ["Se", "1a", 0.7339, 0.7725, 0.8357]], "relaxed_in": "r²SCAN+rVV10", "starting_structure": "a calculated one from the Materials Project", "slab": {"atoms": 72, "thickness_A": 21.7, "surface_cell": {"a": 8.63, "b": 11.75, "gamma": 80.2}}}, "values": {"mean_surface_energy_J_per_m2": 0.28, "ionisation_energy_eV": null, "electron_affinity_eV": null, "mean_tensile_surface_stress_averaged_over_directions_N_per_m": 0.4, "outer_atoms_move_out_from_slab_middle_A": [{"Te": 0.01}, {"Te": -0.06}]}, "ground_state": {"method": "r²SCAN+rVV10", "program": "dft", "energy_above_hull_meV_per_atom": 2, "magnetic_order": "none"}, "notes_on_the_results": {"notes": ["Once relaxed, the slab seems to have an electric field inside, which tilts its levels from one face to the other. So its levels are unreliable, and aren't given as values.", "Relaxing forms new Te–Se bonds of 2.51 Å in place of severed ones.", "The values leave out spin–orbit coupling, which takes the crystal's gap from 0.65 to 0.51 eV, and can move both band edges.", "Another cut of this face gives 0.27 J/m², as the mean of its two sides.", "Another cut of this face gives 0.36 J/m², as the mean of its two sides."]}, "run_times": {"this_property": ["The learned potential PET-OMat, first guess at the structure, which DFT may not use (6 atoms): 7 s on 4 vCPUs (Intel Xeon).", "The learned potential PET-OMat, screening and relaxations of candidate slabs, 6 runs (at most 128 atoms): from 46 s (1 face) to 2.6 min (14 faces) on 16 vCPUs (AMD EPYC), summing to 8.4 min.", "r²SCAN+rVV10 single point, 45 runs: from 6 s (6 atoms, 210 k-points) to 6.8 min (84 atoms, 35 k-points, cell with vacuum) on 16 vCPUs, summing to 81 min.", "r²SCAN+rVV10 single point, 3 runs (6 atoms, 189 k-points): 16 to 17 s each on 4 vCPUs (AMD EPYC), summing to 50 s.", "r²SCAN+rVV10 relaxation in a fixed cell, 12 runs (6 k-points, cell with vacuum): from 80 s (48 atoms, 7 steps) to 4.0 min (84 atoms, 7 steps) on 16 vCPUs, summing to 31 min.", "r²SCAN+rVV10 single point with band energies, 6 runs (12 k-points, bands at 17 k-points, cell with vacuum): from 4.0 min (72 atoms) to 6.4 min (84 atoms) on 16 vCPUs (AMD EPYC), summing to 32 min.", "r²SCAN+rVV10 single point with band energies, 2 runs (6 atoms, bands at 1 k-point): 10 s (96 k-points) and 11 s (112 k-points) on 4 vCPUs (AMD EPYC).", "HSE06 single point with band energies (6 atoms, 96 k-points, bands at 6 k-points): 44 s on 16 vCPUs (AMD EPYC).", "HSE06 single point, 6 runs (4 k-points, cell with vacuum): from 49 min (48 atoms) to 4.1 h (60 atoms) on 32 vCPUs, summing to 13 h.", "Together these used 450 vCPU-hours.", "These runs were for 10 cuts of its faces together."]}}